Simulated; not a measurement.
{"formula": "MgHgSi2P4", "space_group": "I-4", "property": "point defect", "of": {"defect": "Co on Mg's site"}, "method": {"name": "r²SCAN supercell at one k-point, searched from several starting structures in PBEsol, corrected for its size, and set against HSE06's band edges", "program": "VASP 6.6.1, with our DFT code for the band edges and the permittivity, and pydefect 0.10.1 for the correction", "known_error": "Twenty-nine levels of Ti to Cu, nearly all in tetrahedral semiconductors, were 0.2 eV from measured ones on average, but both in gaps of over 3.5 eV were 0.8 too high; formation energies were 0.5 eV off for Schottky and Frenkel pairs, nearly all in halides, and a like calculation of neutral oxygen vacancies was 0.8 eV off."}, "notes": ["Charges from +3 to −3 were calculated, in a supercell of 48 atoms whose images lie 10.4 Å apart. There, at one mean-value k-point, away from Γ, VASP relaxed 35 defect structures with PBEsol, and then, with r²SCAN, the best at each charge that the defect held. A relaxation stops, often at its first step in the second functional, once it is predicted to gain under 4 meV more in the first or 8 meV in the second, and that gain is counted. One that runs out of steps may have up to 50 meV left. The size correction (after Kumagai and Oba) uses a static permittivity of 12.2 to 13.0 by axis.", "Where Co has a partly filled d or f shell, its levels are less sure, since r²SCAN misplaces such a shell.", "The remaining notes are on the crystal's structure and ground state.", "The gap in r²SCAN is typically 20 to 30% too narrow, by our tests."], "caution": "Some of these results are doubtful; see the notes after them.", "values": {"host_band_gap_eV": 2.2, "stable_charges": [1, 0, -1], "transition_levels": [{"charges": "+1/0", "above_valence_band_eV": 0.3, "below_conduction_band_eV": 1.9}, {"charges": "0/-1", "above_valence_band_eV": 1.5, "below_conduction_band_eV": 0.7}], "formation_energy_with_fermi_level_at_valence_band_top_eV": {"+3": 1.74, "+2": 1.52, "+1": 1.2, "0": 1.5, "-1": 3.0, "-2": 5.57, "-3": 8.31}, "formation_energy_with_fermi_level_in_mid_gap_eV": 1.5, "growth_for_these_energies": {"favours_the_defect": "most", "chemical_potentials_from_elements_at_0_K_eV": {"Co": -1.56, "Mg": -1.58}, "in_equilibrium_with": ["elemental Hg", "solid MgSiP₂ from the Materials Project", "solid CoP₃ from the Materials Project", "solid SiP from the Materials Project"]}, "unpaired_electrons": {"+1": 2, "0": 3, "-1": 2}, "capture_of_a_carrier": {"charge_before": -1, "captures": "hole", "zero_phonon_line_eV": 1.5, "relaxation_energy_eV": 0.22, "mean_phonon_energy_meV": 31, "huang_rhys_factor": 7.2, "classical_barrier_to_nonradiative_capture_eV": 1.86, "emission_peak_if_radiative_eV": 1.28, "emission_width_at_300_K_eV": 0.26}}, "structure": {"cell": {"a": 5.675, "c": 10.427}, "sites": [["Mg", "2a", 0, 0, 0], ["Hg", "2c", 0, 0.5, 0.25], ["Si", "2b", 0, 0, 0.5], ["Si", "2d", 0, 0.5, 0.75], ["P", "8g", 0.2064, 0.7467, 0.6231]], "relaxed_in": "r²SCAN", "starting_structure": "a calculated one from the Open Quantum Materials Database"}, "ground_state": {"method": "r²SCAN", "program": "our DFT code", "energy_above_hull_meV_per_atom": 0, "magnetic_order": "none"}, "notes_on_the_results": {"notes": ["Aligned by the mean electrostatic potential, HSE06's valence-band top lies 0.30 eV below r²SCAN's, and its conduction-band bottom 0.10 eV above r²SCAN's, whose gap is 1.81 eV with the supercell's settings. These values leave out spin–orbit coupling, which hardly changes the ground state's gap. Unless it is said below, a deep level stays put while those edges move, so its depth changes by that edge's shift.", "At a charge of +1, with two unpaired electrons and 93% of the atoms' spin on one Co, it has 4 P at 2.33 Å, where Mg had 4 P at 2.53 Å. At a charge of 0, with three unpaired electrons and 88% of the atoms' spin on one Co, it has 4 P at 2.36 Å, where Mg had 4 P at 2.53 Å. At a charge of −1, with two unpaired electrons and 94% of the atoms' spin on one Co, it has 4 P at 2.29 to 2.36 Å, where Mg had 4 P at 2.53 Å.", "At a charge of −1 the defect can capture a hole from the valence-band top, which frees 1.50 eV. The atoms then move, by 2.3 amu^½ Å in mass-weighted distance, and give 0.22 eV to phonons, so the emission peaks at 1.28 eV. Of that relaxation, 0.05 eV is the correction for the cell's size, mostly for the ions' polarisation beyond it. The motion and its forces are only those within the cell. By the forces that set off that motion, the phonons' mean energy is 31 meV, and so the Huang–Rhys factor is 7.2. That makes the band 0.19 eV wide at half its height in the cold, and 0.26 eV at 300 K. The two states' parabolas cross 1.9 eV up, which is the classical barrier to capture without light. Any error in HSE06's gap passes into these energies. Stiff modes rule the phonons' mean energy, so the Huang–Rhys factor is a lower bound. This isn't the light of a transition within Co's own d or f shells, which wasn't calculated. In our tests in GaN, this method's emission peaks were 0.15 to 0.9 eV too low.", "At a charge of +2, where it isn't stable, the last carriers may be the band's own, which only so small a cell holds near the defect. Only the nearest neighbours are listed, so longer bonds may be left out."]}, "run_times": {"this_property": ["Our DFT code, r²SCAN single point (8 atoms, 4×4×4 k-mesh): 7 s on 4 vCPUs (AMD EPYC).", "Our DFT code, HSE06 single point with band energies (8 atoms, 4×4×4 k-mesh, bands at 6 k-points): 59 s on 16 vCPUs (AMD EPYC).", "Our DFT code, r²SCAN single point with band energies (8 atoms, 5×5×5 k-mesh, bands at 4 k-points): 7 s on 4 vCPUs (AMD EPYC).", "Our DFT code, r²SCAN DFPT Γ-point phonons, permittivity and Born charges with their ground state (8 atoms, 5×5×5 k-mesh, further k-points of its own for the field's response): 32 s on 16 vCPUs (AMD EPYC).", "pydefect, finite-size charge corrections, 39 runs: 2 to 3 s each on 4 vCPUs (AMD EPYC), summing to 82 s.", "Its runs, timed or not, include those on the perfect crystal, and any on an element, but not those behind its hull of competing phases."]}}